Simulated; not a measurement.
{"material": "bilayer HfGeTe₄", "family": "van der Waals bilayers", "design": {"layer": "HfGeTe4"}, "joint": "bilayer HfGeTe₄", "method": "Two layers in vacuum, at 0 K, with their atoms and lattice relaxed in r²SCAN+rVV10 (PAW, 500 eV, and 700 eV for the lattice). They are also pressed up to 1.2 Å closer and relaxed again, and the lower minimum is kept. Stiffnesses are those between the layers' centres of mass, with each plane of atoms free to move as a whole, and that for shear is the mean of two directions. The parted layers keep the joint's lattice. Where a crystal has two unlike gaps that alternate, only one is calculated. Band gaps are found on a k-mesh, where any spin–orbit shift is r²SCAN's, and any shift to HSE06 is interpolated from a mesh that may be coarser. Energies and forces have no spin–orbit coupling or dipole correction. No other stacking, magnetic order or charge-density wave is sought.", "check_against_measurements": {"summary": "Against the shear modes of few-layer graphene, hBN and 18 stacks of chalcogenides, measured by Raman scattering or pump and probe, the mean shear stiffness was 38% off in a change between two of them, and it met the check's bar only without Bi₂Te₃ (Zhao et al., 2014), which had been set aside beforehand. It was too low in every case, and by 26 to 62% in the tellurides, among them MnBi₂Te₄ (Bartram et al., 2022), the only magnet or ternary, and one crystal's softer direction was threefold off (Froehlicher et al., 2017). Against breathing modes the normal stiffness was too low in 17 of 20 crystals, and most of its error is from Bi₂Te₃ and MnBi₂Te₄, whose measurements others contradict. The gap was 0.15 Å wider on average than 26 bulk crystals' (Crystallography Open Database), or 0.08 Å without the four whose outermost atoms are pnictogens. The work of separation missed its bar, and at 0.19 J/m² off in a change did no better than predicting none.", "properties": {"shear stiffness": {"bar": "met", "least_change_taken_as_resolved": "40%"}, "normal stiffness": {"bar": "missed, with an error in a change of 76% on all 20 crystals, against a bar of 28%, and 104% for predicting no change", "least_change_taken_as_resolved": "80%"}, "gap between the layers": {"bar": "missed, with an error in a change of 0.33 Å, against a bar of 0.15, and 0.64 for predicting no change", "least_change_taken_as_resolved": "0.35 Å"}}, "failed": {"work of separation": "an error in a change of 0.19 J/m², against a bar of 0.10 and 0.19 for predicting no change"}}, "start": "The layers began as they lie in a measured crystal, of space group 36 (the Crystallography Open Database's entry 2218123; Jang and Yun, Acta Crystallographica E, 2008). Their gap began at 0.53 Å. Once relaxed, they were pressed 1.2 Å closer and relaxed again, which led to the same energy, within 0.002 J/m².", "spins": "The calculation has no spin polarisation.", "k_mesh": [14, 5], "values": {"normal_stiffness_GPa_per_nm": 40.7, "breathing_mode_per_cm": 19.8, "breathing_mode_share_of_rigid_motion": 0.98, "shear_stiffness_GPa_per_nm": 24.7, "shear_modes_per_cm": [13.7, 16.8], "gap_between_outermost_nuclei_angstrom": 0.647, "nearest_atoms": "Te–Te", "nearest_distance_angstrom": 3.69, "work_of_separation_J_per_m2": 0.356, "rigid_pull_angstrom_and_J_per_m2": [[-0.361, 0.0413], [-0.181, 0.009], [-0.001, 0.0], [0.179, 0.0066], [0.359, 0.0231], [0.539, 0.0453], [0.719, 0.0704], [0.899, 0.0963], [1.079, 0.1218]], "one_layer_as_it_lies_in_the_joint": {"method": "HSE06 plus r²SCAN's spin–orbit shift", "band_gap_eV": 1.14}, "bilayer": {"method": "HSE06 plus r²SCAN's spin–orbit shift", "band_gap_eV": 0.95}}, "structure_before_relaxing": {"lattice_angstrom": [[3.98, 0.0, 0.0], [0.0, 10.973, 0.0], [0.0, 0.0, 30.24]], "symbols": ["Hf", "Te", "Te", "Te", "Te", "Ge", "Ge", "Te", "Te", "Hf", "Te", "Te", "Hf", "Te", "Te", "Te", "Te", "Ge", "Ge", "Te", "Te", "Hf", "Te", "Te"], "positions_angstrom": [[1.99, 0.0, 12.695], [0.0, 0.315, 14.854], [0.0, 0.833, 10.69], [1.99, 2.985, 13.226], [0.0, 8.905, 13.504], [1.99, 8.895, 10.776], [0.0, 3.408, 11.488], [0.0, 8.471, 9.037], [1.99, 6.319, 11.574], [0.0, 5.486, 9.568], [1.99, 5.801, 7.41], [1.99, 3.418, 8.76], [0.0, 0.0, 20.672], [1.99, 0.315, 22.83], [1.99, 0.833, 18.666], [0.0, 2.985, 21.203], [1.99, 8.905, 21.48], [0.0, 8.895, 18.752], [1.99, 3.408, 19.464], [1.99, 8.471, 17.014], [0.0, 6.319, 19.55], [1.99, 5.486, 17.545], [0.0, 5.801, 15.386], [0.0, 3.418, 16.736]], "layer": [0, 0, 0, 0, 0, 0, 0, 0, 0, 0, 0, 0, 1, 1, 1, 1, 1, 1, 1, 1, 1, 1, 1, 1]}, "structure": {"lattice_angstrom": [[3.989, 0.0, 0.0], [0.0, 11.0079, 0.0], [0.0, 0.0, 30.24]], "symbols": ["Hf", "Te", "Te", "Te", "Te", "Ge", "Ge", "Te", "Te", "Hf", "Te", "Te", "Hf", "Te", "Te", "Te", "Te", "Ge", "Ge", "Te", "Te", "Hf", "Te", "Te"], "positions_angstrom": [[1.995, -0.011, 12.635], [0.0, 0.321, 14.797], [0.0, 0.831, 10.64], [1.995, 2.995, 13.161], [0.0, 8.936, 13.462], [1.995, 8.918, 10.701], [0.0, 3.41, 11.417], [0.0, 8.504, 8.952], [1.995, 6.341, 11.495], [0.0, 5.482, 9.503], [1.995, 5.854, 7.368], [1.995, 3.429, 8.63], [0.0, -0.022, 20.738], [1.995, 0.35, 22.873], [1.995, 0.837, 18.746], [0.0, 3.0, 21.289], [1.995, 8.933, 21.611], [0.0, 8.914, 18.824], [1.995, 3.414, 19.54], [1.995, 8.499, 17.08], [0.0, 6.335, 19.601], [1.995, 5.493, 17.606], [0.0, 5.825, 15.444], [0.0, 3.432, 16.779]], "layer": [0, 0, 0, 0, 0, 0, 0, 0, 0, 0, 0, 0, 1, 1, 1, 1, 1, 1, 1, 1, 1, 1, 1, 1]}, "run_times": ["r²SCAN+rVV10 relaxation of the lattice in the DFT code, 2 runs (24 atoms): 2,131 to 3,924 s each on 16 vCPUs (Intel Xeon).", "r²SCAN+rVV10 relaxation, 3 runs (12 to 24 atoms): 171 to 311 s each on 16 vCPUs (AMD EPYC, Intel Xeon).", "r²SCAN+rVV10 single points, 21 runs (24 atoms): 523 to 2,321 s each on 16 vCPUs (AMD EPYC, Intel Xeon).", "r²SCAN+rVV10 band edges, 4 runs (12 to 24 atoms): 25 to 150 s each on 16 vCPUs (AMD EPYC).", "r²SCAN spin–orbit band edges (12 atoms): 462 s on 16 vCPUs (AMD EPYC).", "HSE06 band edges, 2 runs (12 to 24 atoms): 449 to 1,115 s each on 16 vCPUs (AMD EPYC).", "r²SCAN spin–orbit band edges (24 atoms): 1,265 s on 60 vCPUs (AMD EPYC)."]}